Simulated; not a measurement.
{"property": "capture of carriers at a defect's level", "host": "bixbyite In₂O₃", "formula": "In2O3", "space_group": "Ia-3", "defect": "Os on a site of In", "symbol": "Os_In", "level": "(+3/+2)", "lies_on": "site 1 of In's 2 kinds (6 O at a mean 2.18 Å in the crystal)", "method": "Every value is calculated by DFT, and not measured, in our plane-wave PAW DFT code. Each is under its method's name: the screened hybrid HSE06; DD-r²SCAN, which is r²SCAN with a share of 1/ε∞ = 0.232 of unscreened exact exchange; the middle-range hybrid HISS; or plain r²SCAN, whose gap is too narrow. The cell has 160 sites, on r²SCAN's lattice, with one mean-value k-point and smooth cutoffs centred on 510 eV (HSE06 and HISS) and 540 eV (DD-r²SCAN and r²SCAN). Each charge's start came from a search of many sites, shapes and spins in r²SCAN and HSE06. HSE06 relaxed those starts. To find two states that a downhill path joins, one charge's structure is then given the other charge and relaxed. Each method relaxed both states at those spins, and followed each along the line through the minima, with closed shells kept unpolarised. Lower electronic states were searched for at both minima's structures, and not at the other points. The points take a looser SCF tolerance than the default, which moved a test's energy by under 0.2 meV. Where the carrier leaves its orbital on the defect, the difference of the two curves is extended as a straight line. Levels have Kumagai and Oba's correction (Phys. Rev. B 89, 195205), and count from that method's own band edges. The ions beyond the cell are added, as a second vibration that a point charge displaces, to the relaxation energies, Huang–Rhys factors, light, barriers and cross-sections. Cross-sections follow Alkauskas, Yan and Van de Walle (Phys. Rev. B 90, 075202), on each method's anharmonic curves. All take HSE06's electron–phonon coupling with the bands within 26 meV of the edge, uncorrected for the cell's charge, and a point charge's Sommerfeld factor at HSE06's harmonic mean mass. That analysis is by our own code. There is no spin–orbit coupling, dispersion term, vibrational entropy or narrowing of the gap by vibrations.", "lab_check": {"result": "This kind missed most of the marks that were set before it was compared with measurements. Only its levels passed. The figures are HSE06's, mostly for Si, Ge and GaN, and no gate oxide or silicon nitride was checked.", "levels": "Passed in HSE06 and DD-r²SCAN, and missed in the other two. 55 of 57 were found, and missed by 0.13 eV on average (10% of the gap), and by up to 0.67. DD-r²SCAN's missed by 0.13, HISS's by 0.18 and r²SCAN's by 0.28. Differences within a host missed by 0.14 eV, which is 90% of their mean size, though those over 0.2 eV had the right sign in 93% of pairs. The only three in oxides (Ga₂O₃ and ZnO) were all about 0.4 eV too shallow (34 to 71% of their depth). HSE06's gaps of GaN and AlN are 8% too narrow, and the other hybrids' 5 to 16% too wide. Oxides' gaps may be further off.", "relaxation_energies": "Missed. 20 were too large by 0.17 eV on average (53% of the measured mean), as an offset and not a factor, and the other hybrids' were larger still. In GaN about 0.07 eV of that comes from how the measured ones are defined. Changes within a host were good to 28%, and those over 0.1 eV had the right sign in 96% of pairs. Ten phonon energies were 37% too low, largely as they leave out the ions beyond the cell.", "light": "Missed. All 16 energies were too low, by 0.45 eV on average (17%; DD-r²SCAN's missed by 12% and HISS's by 11%) and by up to 1.3 in ZnO, though changes over 0.2 eV within a host all had the right sign. Ten widths in GaN were within 11% on average, but their order was unreliable.", "cross_sections": "Missed badly. 30 of 44 got a value. The 16 that release under three times their relaxation energy were off by a median factor of 10, and by up to 10⁵. The other 14 were off by a median factor of about 6,000, and by up to 10¹⁰ or more, nearly all too low, as were all 7 at attractive centres.", "barriers": "Missed. The cross-sections' own had a value for only 11, which missed by 0.02 eV on average, or as much as their size. Of the 16 classical barriers on the curves, 8 were under 0.1 eV, and the rest were 0.12 to 2.3 eV. So a high barrier or a small cross-section here doesn't show that the real capture is slow."}, "known_error": "A random sample, of 69 levels of 25 defects, was repeated in HSE06 in a cell about twice as large, at one k-point. In gaps over 2 eV the levels moved by 0.3% of the gap on average, the relaxation energies by 1.5% of their mean and the barriers by 5% of theirs. In narrower gaps those were 1.3%, 7% and 27%, the last mostly in a few cases. Cross-sections typically moved under twofold, but at worst by over 10⁵ (in Ge). By the later, fuller set of those repeats, about one in nine distances between the minima, and one in seven Huang–Rhys factors, moved by 10% or more. Searching 26 crossings in all coordinates changed their barriers by about 20% of their mean, and lowered 5 by over 0.1 eV. In a small cell, VASP's HSE06 repeated 172 sums of the two relaxation energies to 0.3% of their mean in the wider gaps, and to 0.5% in the narrower. In one more it ended in another electronic state, and was 55% higher. A barrier that rests on an extended curve is rough. Searching 47 defects again, with three times the random moves, found a state that was over 0.1 eV lower at 5 of their 154 stable charges (3%), all in oxides.", "definitions": "Q is the mass-weighted distance along the straight line from the higher charge's minimum (x = 0) to the lower's (x = 1). A charge's relaxation energy is its energy at the other's structure above its own minimum. Its phonon energy is from the cell's curvature along Q about that minimum, and its Huang–Rhys factor counts the phonons in its relaxation. A barrier on the curves is the least classical energy at which the two states meet, with the carrier at its band's edge. Tunnelling or a crossing off the line can make a real activation energy far lower, and a repulsive centre's field adds to it. Marcus's is (released − λ)²/4λ, for the mean relaxation energy λ, where the two are within twofold. A capture is inverted if it releases more than the final charge's relaxation energy. Light's energies are vertical ones, between the level and that band's edge. They're given where they lie in the gap and both charges keep the carrier on the defect, and don't show that it glows. A width is at half height, for a Gaussian. It takes one vibration along the line for all those in the cell, and so is narrower than they would give wherever soft and stiff ones both take part. A cross-section is for direct capture by many phonons alone, into one final structure, and is the coefficient over √(3kT/m), with the density-of-states mass. It leaves out capture through excited or hydrogen-like states, other vibrations, Auger capture and light, so a real one can be far larger. The carrier is taken to be in its band, though many oxides trap holes by themselves. A host's atom between the sites, with an empty site beside it, has sometimes just swung aside by about 1 Å, with its bonds whole. A small v is a vacancy.", "notes_with_values_in_HSE06_unless_they_name_another_method": ["In this host HSE06 traps a hole with no defect, about 0.12 eV from its band's edge. So a defect binds one only by as much as its level is deeper than that.", "Some of these results are doubtful; see the notes after them."], "band_gap_eV": {"HSE06": 2.6, "DD-r²SCAN": 3.52, "HISS": 3.55, "r²SCAN": 1.67}, "level_above_valence_band_eV": {"HSE06": 0.32, "DD-r²SCAN": 0.56, "HISS": 0.47, "r²SCAN": -0.1}, "distance_between_the_minima_u½Å": {"HSE06": 1.89, "DD-r²SCAN": 1.93, "HISS": 2.09, "r²SCAN": 1.59}, "longest_move_of_an_atom_Å": {"HSE06": 0.13, "DD-r²SCAN": 0.12, "HISS": 0.12, "r²SCAN": 0.11}, "part_of_each_relaxation_energy_from_ions_beyond_the_cell_eV": 0.22, "states": [{"charge": 3, "net_spin_μB": 2, "structure_in_HSE06": "One Os lies on a 6-fold site of In, with 6 O at 1.88 to 1.99 Å.", "relaxation_is_a_rough_one_from_an_extended_curve_in": "r²SCAN", "relaxation_energy_eV": {"HSE06": 0.77, "DD-r²SCAN": 0.82, "HISS": 0.93, "r²SCAN": 0.58}, "phonon_energy_meV": {"HSE06": 38, "DD-r²SCAN": 39, "HISS": 39, "r²SCAN": 37}, "Huang_Rhys_factor": {"HSE06": 17.0, "DD-r²SCAN": 19.0, "HISS": 21.0, "r²SCAN": 13.0}}, {"charge": 2, "net_spin_μB": 3, "structure_in_HSE06": "One Os lies on a 6-fold site of In, with 6 O at 1.97 Å.", "relaxation_energy_eV": {"HSE06": 0.89, "DD-r²SCAN": 0.94, "HISS": 1.03, "r²SCAN": 0.7}, "phonon_energy_meV": {"HSE06": 39, "DD-r²SCAN": 40, "HISS": 39, "r²SCAN": 40}, "Huang_Rhys_factor": {"HSE06": 20.0, "DD-r²SCAN": 21.0, "HISS": 24.0, "r²SCAN": 15.0}}], "electron_capture": {"reaction": "Os_In(+3) + e⁻ → Os_In(+2)", "centre": "attractive", "energy_released_eV": {"HSE06": 2.29, "DD-r²SCAN": 2.96, "HISS": 3.07, "r²SCAN": 1.77}, "barrier_rests_on_an_extended_curve_in": "DD-r²SCAN and r²SCAN", "Marcus's_barrier_eV": {"HSE06": 0.64, "DD-r²SCAN": 1.23, "HISS": 1.11, "r²SCAN": 0.49}, "emitted_light_eV": {"HSE06": 1.4, "DD-r²SCAN": 2.02, "HISS": 2.04, "r²SCAN": 1.06}, "its_width_at_0_K_eV": {"HSE06": 0.49, "DD-r²SCAN": 0.5, "HISS": 0.52, "r²SCAN": 0.45}, "doubts_on_the_cross_section": "An attractive centre often captures much faster through its hydrogen-like states.", "direct_multiphonon_cross_section_at_300_K_cm²": {"HSE06": 1.1e-19, "DD-r²SCAN": 5.2e-24, "HISS": 1e-23, "r²SCAN": 3.9e-18}, "its_range_among_the_hybrids_in_decades": 4.3, "in_HSE06": {"coupling_eV_per_u½Å": 0.03, "coupling_taken_at": "Os_In(+3)", "Sommerfeld_factor_at_300_K": 22.0, "coefficient_at_300_K_cm³_per_s": 2.7e-12, "cross_section_cm²": {"150 K": 1.9e-20, "450 K": 7.2e-19}, "its_activation_energy_near_300_K_eV": 0.11}}, "hole_capture": {"reaction": "Os_In(+2) + h⁺ → Os_In(+3)", "centre": "repulsive", "energy_released_eV": {"HSE06": 0.32, "DD-r²SCAN": 0.56, "HISS": 0.47, "r²SCAN": -0.1}, "barrier_on_the_curves_eV": {"HSE06": 0.08, "DD-r²SCAN": 0.02, "HISS": 0.06}, "Marcus's_barrier_eV": {"HSE06": 0.08, "DD-r²SCAN": 0.03, "HISS": 0.07, "r²SCAN": 0.21}, "absorbed_light_that_frees_the_carrier_eV": {"HSE06": 1.21, "DD-r²SCAN": 1.5, "HISS": 1.51, "r²SCAN": 0.6}, "doubts_on_the_cross_section": "In DD-r²SCAN the curves cross close to the minimum at which the coupling was taken, where a coupling that is linear in the move vanishes, so the cross-section may be off tenfold or more, mostly by being too small. The coupling was taken at a minimum beyond the stretch over which the curves follow one orbital, so it may be another orbital's. The coupling is that of one of several orbitals of nearly the same energy, so the carrier's own may differ. A point charge overstates the repulsion of so heavy or weakly screened a carrier.", "direct_multiphonon_cross_section_at_300_K_cm²": {"HSE06": "under 1e-24", "DD-r²SCAN": "under 1e-24", "HISS": "under 1e-24", "r²SCAN": "under 1e-24"}, "in_HSE06": {"coupling_eV_per_u½Å": 0.025, "coupling_taken_at": "Os_In(+2)", "Sommerfeld_factor_at_300_K": 2.3e-10}}, "agreement_between_methods": {"the_level_lies": {"in the gap's lower half": "HSE06, DD-r²SCAN and HISS", "outside the gap": "r²SCAN"}, "the_lower_barrier_on_the_curves_is": {"the hole's": "HSE06, DD-r²SCAN, HISS and r²SCAN"}, "the_electron's_capture_is": {"inverted": "HSE06, DD-r²SCAN, HISS and r²SCAN"}, "the_hole's_capture_is": {"not inverted": "HSE06, DD-r²SCAN, HISS and r²SCAN"}, "range_of_λ_among_the_hybrids_as_percent_of_its_mean": 17}, "atoms_in_HSE06": {"orbital_that_takes_the_carrier": "By Löwdin's projections at x = 0.5 and one k-point, which can make like atoms differ, it has 46% on Os1 (mostly d), 10% on O1 (mostly p), 9% on O2 (mostly p), 6% on O3 (mostly p) and 6% on O4 (mostly p), and 2% on the half of the atoms that is furthest from the defect.", "bonds_and_near_distances_that_change_most_Å_from_+3_to_+2": ["O1–In4 2.446 → 2.302", "In3–O2 2.442 → 2.303", "O3–In4 2.443 → 2.331", "O1–In2 2.441 → 2.331", "In3–O4 2.439 → 2.330", "In1–O2 2.440 → 2.331"], "columns": "atom | place at x = 0, in Å from the defect's middle | move to x = 1, in Å | moments at x = 0 and 1, in μB | Bader charges likewise", "nearest_atoms": ["Os1 | 0.00 0.00 0.00 | 0.00 0.00 0.00 | 1.35 2.13 | 2.66 2.45", "O1 | 1.20 -0.70 1.28 | 0.06 -0.11 0.01 | 0.07 0.10 | -1.14 -1.22", "O2 | -1.20 0.70 -1.28 | -0.06 0.11 -0.01 | 0.07 0.10 | -1.14 -1.22", "O3 | 0.74 -1.25 -1.23 | 0.08 -0.04 -0.02 | 0.09 0.10 | -1.16 -1.22", "O4 | -0.74 1.25 1.23 | -0.07 0.04 0.02 | 0.09 0.10 | -1.16 -1.22", "O5 | 1.29 1.26 -0.83 | 0.00 -0.01 0.02 | 0.07 0.10 | -1.20 -1.22", "O6 | -1.29 -1.26 0.83 | 0.00 0.01 -0.02 | 0.07 0.10 | -1.20 -1.22", "In1 | 0.04 2.59 -2.21 | -0.04 -0.03 0.01 | 0.02 0.02 | 1.97 1.97", "In2 | -0.04 -2.59 2.21 | 0.04 0.03 -0.01 | 0.02 0.02 | 1.97 1.97", "In3 | -2.61 2.23 0.00 | 0.05 -0.03 0.00 | 0.00 0.02 | 1.97 1.97", "In4 | 2.61 -2.23 0.00 | -0.05 0.03 0.00 | 0.00 0.02 | 1.97 1.97"]}, "curves_in_HSE06": {"columns": "x | Q in u½Å | the cell's energy in eV above its own minimum, of Os_In(+3) | of Os_In(+2). Brackets mark a point that the curve leaves out, as one charge's electrons are changing their state there or before it, and a dash one that wasn't obtained.", "points": ["-1.87 | -3.54 | 2.619 | –", "-1.41 | -2.66 | 1.417 | (3.619)", "-0.95 | -1.80 | 0.617 | 2.593", "-0.48 | -0.91 | 0.152 | 1.480", "0.00 | 0.00 | 0.000 | 0.666", "0.25 | 0.47 | 0.038 | 0.373", "0.50 | 0.95 | 0.148 | 0.165", "0.75 | 1.42 | 0.324 | 0.041", "1.00 | 1.89 | (0.547) | 0.000", "1.46 | 2.76 | (0.976) | 0.140", "1.95 | 3.69 | – | 0.603", "2.45 | 4.62 | – | 1.406", "2.95 | 5.59 | – | 2.610"]}, "host_crystal": {"primitive_cell_Å": ["5.0785 5.0785 5.0785", "5.0785 -5.0785 -5.0785", "-5.0785 5.0785 -5.0785"], "supercell_matrix": [[-1, 1, 0], [-1, -1, -2], [-1, -2, -1]], "nearest_image_Å": 14.4, "means_over_directions_in_r²SCAN": {"optical_permittivity": 4.31, "static_permittivity": 10.5, "mean_longitudinal_optical_phonon_meV": 70}, "masses_of_one_band_and_valley_in_HSE06": {"electron": {"density_of_states": 0.22, "harmonic_mean": 0.22}, "hole": {"density_of_states": 5.0, "harmonic_mean": 4.4}}}, "notes_on_the_results": {"notes_with_values_in_HSE06_unless_they_name_another_method": ["This Os_In(+3) lies 0.31 eV above the lowest that was found at that charge, which lies on site 2 of In's 2 kinds (6 O at a mean 2.19 Å in the crystal). The level between the two charges' lowest states, which needs a change of site, is at 0.62 eV from the valence band's edge.", "In HSE06 and HISS the carrier changes its orbital on the defect between the minima. The curves keep to one orbital, so barriers beyond that change are less sure.", "In r²SCAN the level lies outside the gap, so one of the two charges would give up its carrier to a band.", "With no defect, this host traps two holes in HSE06 as an O–O bond, and this level is little deeper than that, if at all. "]}, "run_times": ["HSE06 relaxation and search for lower electronic states in our DFT code, 4 runs (160 atoms): 26 to 56 s each on one H100.", "HSE06 in our DFT code: both charges' relaxations, the points of both curves, and the searches for lower electronic states (160 atoms): 354 s on one H100.", "HSE06 relaxation of the perfect supercell, and band edges in the primitive cell, in our DFT code (160 atoms): 18 s on one H200.", "HSE06 electron–phonon couplings with the band edges in our DFT code (160 atoms): 317 s on one H100.", "DD-r²SCAN in our DFT code: both charges' relaxations, the points of both curves, and the searches for lower electronic states (160 atoms): 428 s on one H100.", "DD-r²SCAN relaxation of the perfect supercell, and band edges in the primitive cell, in our DFT code (160 atoms): 17 s on one H100.", "HISS in our DFT code: both charges' relaxations, the points of both curves, and the searches for lower electronic states (160 atoms): 465 s on one H100.", "HISS relaxation of the perfect supercell, and band edges in the primitive cell, in our DFT code (160 atoms): 38 s on one H200.", "r²SCAN in our DFT code: both charges' relaxations, the points of both curves, and the searches for lower electronic states (160 atoms): 1,417 s on 32 vCPUs (AMD EPYC 9755).", "r²SCAN relaxation of the perfect supercell, and band edges in the primitive cell, in our DFT code (160 atoms): 28 s on 32 vCPUs (AMD EPYC)."]}